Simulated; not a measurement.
{"formula": "Sc4MnAl3", "space_group": "Pmmm", "property": "Bader charges", "method": {"name": "r²SCAN, with Bader's analysis of the density", "program": "our DFT code", "known_error": "In our tests on over 100 crystals, our DFT code's and VASP's mean charges of an element differed by 0.01 e in the median, and by about 0.3 e at most, in perchlorates, where our DFT code's match a calculation with all the electrons."}, "notes": ["A Bader charge is not an oxidation state: in a salt it's usually smaller, and in an alloy it also counts how the atoms share the space.", "Our own script averages the atoms' charges, and gives any maximum of the density on a bond between two like atoms of a non-metal or metalloid to those atoms.", "Electrons between the atoms, as in an electride, count as an atom's unless the density has a maximum there.", "The remaining notes are on the crystal's structure and ground state.", "r²SCAN can give a metal moments that are too large, or that the real one lacks, and can choose the wrong order."], "caution": "The crystal's structure or ground state is in some doubt; see the notes after the results.", "values": {"mean_charges_e": {"Sc": 1.31, "Mn": -1.16, "Al": -1.35}, "mean_basin_volumes_Å3": {"Sc": 12.7, "Mn": 24.4, "Al": 26.5}}, "structure": {"cell": {"a": 3.373, "b": 4.789, "c": 9.571}, "sites": [["Sc", "1a", 0, 0, 0], ["Sc", "1c", 0, 0, 0.5], ["Sc", "2r", 0, 0.5, 0.247], ["Mn", "1f", 0.5, 0.5, 0], ["Al", "1h", 0.5, 0.5, 0.5], ["Al", "2s", 0.5, 0, 0.2477]], "relaxed_in": "r²SCAN", "starting_structure": "a calculated one from the Alexandria database"}, "ground_state": {"method": "r²SCAN", "program": "our DFT code", "energy_above_hull_meV_per_atom": 33, "magnetic_order": "antiferromagnetic", "kind_of_order_is_decided_in_this_method": false}, "notes_on_the_results": {"notes": ["The remaining notes are on the crystal's structure and ground state.", "The magnetic order is undecided, since the lowest states are too close to rank with confidence."]}, "run_times": {"this_property": ["Our DFT code, r²SCAN single point with Bader charges (16 atoms, 288 k-points, spin-polarised): 35 s on 16 vCPUs (Intel Xeon)."]}}